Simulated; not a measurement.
{"formula": "La2Ga2Ge", "space_group": "Cmcm", "property": "relaxed structure and formation energy", "method": {"name": "r²SCAN", "program": "dft", "known_error": "On alloys and other crystals with few anions or none in our tests, it missed measured formation enthalpies by 0.05 eV per atom and volumes by 1.5% on average. Its competing phases and elements may have used any of our builds. Put on one zero, their energies agreed within 0.13 meV per atom in nine of ten, but about one magnetic run in fifty ended in another state."}, "notes": ["A learned potential took the relaxation's first steps, and DFT finished it. No distortion of lower symmetry was looked for, except any that an order of spins or orbitals brings, so the crystal may be unstable against one.", "The hull is built from a list of measured and predicted phases of these elements, in the same method. Most of those were relaxed by a learned potential and then loosely by DFT, which in a few left the potential's cell as it was.", "The states at the Fermi level are averaged over about 0.1 eV.", "A label such as La1 counts that element's sites, in the structure's order.", "The formation energy is relative to double hcp La, α-Ga and diamond Ge.", "Our list of phases has no other structure of this formula, so none was compared.", "r²SCAN can give a metal moments that are too large, or that the real one lacks, and can choose the wrong order."], "caution": "Some of these results are doubtful; see the notes after them.", "structure": {"cell": {"a": 4.233, "b": 26.473, "c": 4.47}, "sites": [["La", "4c", 0, 0.0719, 0.25], ["La", "4c", 0, 0.7034, 0.25], ["Ga", "4c", 0, 0.3841, 0.25], ["Ga", "4c", 0, 0.4777, 0.25], ["Ge", "4c", 0, 0.8282, 0.25]], "relaxed_in": "r²SCAN", "before_relaxation": {"source": "a guess, made by putting other elements into another crystal's structure, and relaxing or resizing it with learned potentials", "space_group": "Cmcm", "cell": {"a": 4.197, "b": 26.446, "c": 4.46}, "sites": [["La", "4c", 0, 0.0716, 0.25], ["La", "4c", 0, 0.7028, 0.25], ["Ga", "4c", 0, 0.3828, 0.25], ["Ga", "4c", 0, 0.4767, 0.25], ["Ge", "4c", 0, 0.826, 0.25]]}}, "values": {"formation_energy_eV_per_atom": -0.867, "energy_above_hull_meV_per_atom": 10, "cohesive_energy_eV_per_atom": 4.35, "band_gap_eV": 0.0, "states_at_fermi_level_per_eV_per_atom": 0.39, "unenhanced_sommerfeld_coefficient_mJ_per_K2_per_mol_of_atoms": 0.92, "density_g_per_cm3": 6.5, "volume_Å3_per_atom": 25.04, "magnetic_order": "antiferromagnetic", "kind_of_order_is_decided_in_this_method": false, "net_moment_μB_per_formula_unit": 0.0, "dimensions_of_bonding": 3, "is_polar": false, "nearest_neighbours_Å": {"Ga–Ga": 2.48, "Ga–Ge": 2.58, "La–Ge": 3.19, "La–Ga": 3.22}, "neighbours": {"La1": "10 Ga (2 at 3.27, 4 at 3.29 and 4 at 3.35 Å) and 2 Ge at 3.46 Å", "La2": "5 Ge (4 at 3.19 and 1 at 3.31 Å), 2 Ga at 3.22 Å and 4 La at 3.95 Å", "Ga1": "1 Ga at 2.48 Å, 2 Ge at 2.58 Å and 6 La (2 at 3.22 and 4 at 3.29 Å)", "Ga2": "3 Ga (1 at 2.48 and 2 at 2.53 Å) and 6 La (2 at 3.27 and 4 at 3.35 Å)", "Ge": "2 Ga at 2.58 Å (110° apart) and 7 La (4 at 3.19, 1 at 3.31 and 2 at 3.46 Å)"}, "lowest_mixture_of_other_formulas": [{"formula": "La2Ga3Ge", "space_group": "Pmm2", "share_of_atoms": 0.48, "formation_energy_eV_per_atom": -0.85, "structure_is_from": "Alexandria"}, {"formula": "La4Ge3", "space_group": "I-43d", "share_of_atoms": 0.28, "formation_energy_eV_per_atom": -0.974, "structure_is_by_analogy": true}, {"formula": "LaGa2", "space_group": "P6/mmm", "share_of_atoms": 0.24, "formation_energy_eV_per_atom": -0.819, "structure_is_from": "the Materials Project"}], "energy_above_that_mixture_meV_per_atom": 10}, "notes_on_the_results": {"notes": ["The relaxed crystal is itself among the listed phases, one built by analogy with a form of La₂Al₂Ge.", "The magnetic order is undecided, since the lowest states are too close to rank with confidence."]}, "run_times": {"relaxation_and_ground_state": ["The learned potential PET-MAD, first guess at the structure, which DFT may not use (10 atoms): 11 s on 4 vCPUs (AMD EPYC).", "r²SCAN single point, 4 runs (10 atoms): from 16 s (160 k-points, light settings) to 59 s (160 k-points, spin-polarised, light settings) on 4 vCPUs (AMD EPYC), summing to 2.2 min.", "r²SCAN single point, 11 runs (spin-polarised): from 11 s (10 atoms, 200 k-points, light settings) to 62 s (20 atoms, 100 k-points, light settings) on 16 vCPUs (AMD EPYC), summing to 5.1 min.", "r²SCAN relaxation, 2 runs (spin-polarised, 5 steps): 25 s (10 atoms, 243 k-points) and 72 s (20 atoms, 240 k-points) on 16 vCPUs (AMD EPYC).", "r²SCAN single point with band energies (20 atoms, 240 k-points, bands at 114 k-points, spin-polarised): 87 s on 16 vCPUs (AMD EPYC).", "Together these used 2.3 vCPU-hours."]}}